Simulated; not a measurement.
{"formula": "V2CTe2", "space_group": "R-3m", "property": "optical response and colour of a metal", "method": {"name": "r²SCAN+rVV10", "program": "dft", "known_error": "In our tests on 21 metals, its reflectance near 633 nm missed the measured one by 4 percentage points in the median, but by 19 to 28 in copper, TiN and AuAl₂, and in an earlier test by 38 in VN."}, "notes": ["The spectrum is that of independent particles, without local fields or spin–orbit coupling. The free electrons' damping isn't calculated, but taken as 0.1 eV. The transitions between bands are smeared by 0.1 eV, and their lifetimes, which would smooth peaks and dips, are left out.", "A reflectance is a flat surface's at normal incidence, and the colour is that of its mirror reflection in daylight. They and ε are means over polarisations. The film is free-standing and has that mean ε, and the sunlight is AM1.5G. The sphere is far smaller than the wavelength, and a value for a range is a mean over photon energy. The dip is the lowest clear local minimum from 390 to 750 nm, and its place is only rough.", "Local fields would change ε most for light polarised perpendicular to its layers.", "The lowest plasmon is taken as the first energy at which ε₁ rises through zero with an ε₂ under 2, or under 5 if that zero is sharp. The strongest peak of energy loss can lie far higher. Over 8 eV ε₁ often grazes zero, so the plasmon can be many eV wide, and another zero could have counted. Its energy hasn't been tested against measurement."], "structure": {"cell": {"a": 3.247, "c": 29.212}, "sites": [["V", "6c", 0, 0, 0.3672], ["C", "3a", 0, 0, 0], ["Te", "6c", 0, 0, 0.2327]], "relaxed_in": "r²SCAN+rVV10", "starting_structure": "a guess, made by putting other elements into a structure that a learned potential had relaxed, and scaling its cell"}, "values": {"unscreened_plasma_energy_of_free_electrons_eV": 2.21, "least_unscreened_plasma_energy_over_polarisations_eV": 0.72, "polarisation_of_plasmon_and_onset": "across c", "lowest_plasmon_eV": 19.9, "interband_onset_eV": null, "reflectance_percent": {"450 nm": 48, "550 nm": 39, "633 nm": 52, "650 nm": 52}, "permittivity_at_633_nm": {"ε1": 7.6, "ε2": 22}, "dip_in_reflectance": {"wavelength_nm": 530, "reflectance_percent": 37}, "interband_ε2": {"0.5 eV": 48, "0.75 eV": 36, "1 eV": 19, "1.25 eV": 16, "1.5 eV": 16, "2 eV": 22, "3 eV": 18, "5 eV": 7.6}, "colour_CIELAB": {"L*": 72, "a*": 12, "b*": -4, "C*": 13}, "sunlight_absorbed_by_an_opaque_piece_percent": 50, "daylight_through_a_10_nm_film_percent": 30, "width_of_hyperbolic_range_eV": 0.0, "absorption_of_a_small_sphere_in_water_um2_per_um3": {"400 to 700 nm": 11, "700 to 1350 nm": 4.6}, "mean_interband_ε2_from_800_to_2500_nm": 25}, "ground_state": {"method": "r²SCAN+rVV10", "program": "dft", "energy_above_hull_meV_per_atom": 156, "magnetic_order": "none"}, "notes_on_the_results": {"notes": ["The free electrons' plasma energy is 2.21 eV (2.7 across c and 0.7 along c). The plasmon is given for light polarised across c, where the crystal conducts best. That polarisation's ε₁ first rises through zero at 1.15 eV, but with an ε₂ of 18 that is too damped to count as a plasmon. The lowest zero that is sharp, or has little loss, is the plasmon at 19.90 eV. By axis, the lowest plasmons are: none under 8 eV (a zero at 1.15 eV is too damped) across c and 7.40 eV (a zero at 0.10 eV is too damped) along c.", "Up to 8 eV, the mean ε₂ of the transitions between bands has local peaks of 22 at 1.9 eV, 20 at 2.8 eV and 24 at 3.7 eV. For light polarised across c, the ε₂ of the transitions between bands is already over 1 at 0.3 eV, the lowest energy that is looked at, so no onset is given. A clear window, in which it stays under 1 just above the plasmon, is looked for only where the plasmon lies under 5 eV.", "At 633 nm, depending on the polarisation, it reflects 51% across c and 54% along c, a contrast of 3 points.", "Between 0.5 and 5 eV, a small sphere of it in water absorbs with its most prominent peak at 2.20 eV, where its cross-section for each volume is 15 μm² per μm³ and ε is 2.9 + 11i for the polarisation that absorbs most. By 5 eV that cross-section has risen further, to 58. The sphere's plasmon needs ε₁ near −3.5 and a small ε₂.", "From 3.68 eV to 6.27 eV, ε₁ is negative for one polarisation and positive for another, and that is the widest of several such stretches. But to count as hyperbolic it has to be larger in size than ε₂ in both, and no such range is 0.05 eV wide. Within that stretch it comes nearest at 5.52 eV, where ε is −4.2 + 7.3i across c and 5.0 + 7.9i along c."]}, "run_times": {"this_property": ["r²SCAN+rVV10 single point with independent-particle optics (5 atoms, 784 k-points, 69 bands, k·p interpolation between the k-points): 41 s on 4 vCPUs (AMD EPYC)."]}}